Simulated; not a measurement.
{"material": "amorphous SiO₂/largely crystalline HfO₂ with an oxide layer of 75% Po and 25% Dy", "family": "dipole layers between amorphous silica and largely crystalline hafnia", "design": {"dopant": "Dy", "codopant": "Po", "share": 75}, "added_cations_1e14_per_cm2": {"Dy": 1.81, "Po": 5.44}, "method": "Learned potentials made this structure. NEP89 quenched the two films, and PET-MAD relaxed them, and then, with every mass set to 25 u, melted the middle of the stack at 5000 K, held it at 3200 K for 4.5 ps, cooled it to 1400 K in 9 ps and then to 100 K, and relaxed it. r²SCAN in our DFT code at 500 eV (PAW, Γ point, dipole correction) then relaxed it for up to 12 steps, towards 0.12 eV/Å. Atoms tagged 0 stayed where the potentials put them, and those tagged 2 moved as one body. The undoped stacks' and crystalline oxides' values were calculated beforehand in our DFT code, with the same PAW files. A threshold shift is the vacuum step of a blank, which is the same stack with a layer of HfO₂, less this stack's. The learned potential is poor for open 4f shells, so it melted Y in place of Dy, and only the DFT relaxation tells the two apart. There Dy is trivalent, with its 4f electrons held in the core, so their levels are left out of the gap.", "check_against_measurements": "This method missed its check: for six elements, differences between mean shifts were 0.32 V off, where 0.25 was allowed and predicting no change gives 0.44. That supports a large change's direction, and not its size. The other quantities are unchecked. Measured with Dy alone, in other stacks: about −0.25 V from a 1 nm cap, of which an unknown share reached the interface (Van Elshocht et al., Journal of Vacuum Science and Technology B 27, 209, 2009). No measured shift was compared for Po.", "limits": "There is no silicon channel, gate metal or fixed charge, and the layer was put at the interface by hand. The potentials have no explicit long-range electrostatics. PET-MAD's energies favour large dipoles more than r²SCAN's do, so it probably exaggerates differences between layers. The slab's free faces can set its gap. The melt's height is fixed by an assumed volume for each oxide, which the added thickness mostly repeats.", "note": "This is one small glass. Its step scatters from glass to glass by 0.6 to 1.2 V, depending on the layer, so only the mean of many is a prediction. A state's shares are as our DFT code divides it among the atoms, and another division would give other shares.", "caution": "Some of these results are doubtful; see the notes after them.", "zero_of_the_shifts": "The blank only adds HfO₂ to HfO₂, which should shift nothing, yet its vacuum step lies 0.26 ± 0.05 V from that of the stack with no layer, for an unknown cause. So the zero of these shifts is unsure by about that much, and those from the blank were mostly more negative than the measured ones.", "threshold_shift_of_all_cells_V": {"mean": -0.756, "standard_error": 0.068, "cells": 127, "mean_from_the_stack_with_no_layer": -0.495}, "r2SCAN": {"vacuum_step_hafnia_less_silica_eV": -0.762, "slab_gap_eV": 3.08, "highest_filled_state_shares": {"O": 0.95, "Si": 0.0, "Hf": 0.05, "Po": 0.0, "Dy": 0.0}, "lowest_empty_state_shares": {"O": 0.49, "Si": 0.0, "Hf": 0.06, "Po": 0.45, "Dy": 0.0}, "threshold_shift_V": -0.188, "largest_force_left_eV_per_angstrom": 0.227, "dopants": {"Dy": {"effective_coordination_number": 4.19, "oxygen_bond_angstrom": 2.206, "share_of_its_oxygens_on_Si": 0.56, "share_of_its_oxygens_on_Hf": 0.44}, "Po": {"effective_coordination_number": 3.78, "oxygen_bond_angstrom": 2.103, "share_of_its_oxygens_on_Si": 0.13, "share_of_its_oxygens_on_Hf": 0.78}}, "Si_O_Si_bridges": 42, "oxygens_on_one_Si": 11, "O_O_bonds": 0}, "structure_from_the_learned_potentials": {"cell_angstrom": [10.5, 10.5, 30.0], "elements": "O O O O Si O O Si O O O Si O O Si O O Si O O O O O O O O O O Si O Si O Si O O Si O Si O O O O Si O Si O O Si O O Si Si Si O O Si O O O O O Si Si O Si Si O Si Si Si O O O O O O O O O O Hf Hf Hf Hf Hf O Hf O O Hf Hf O O O O O O O O Hf O O O Hf Hf O Hf O O Hf Hf O Hf O O Hf O O O O O O Hf O O Hf Hf Hf O O Hf Hf Hf O Hf O O O O O O O O O O O O O Po O Dy Dy Po O O O O Po O O Po O Po O O Po O", "tags": "01000010101100001000110010110110011101110110101010101000111111100011011021212121222121112212122222112212122111122221211112211211211122221111122111111111111111111111111", "positions_angstrom": [[1.927, 1.31, 7.871], [8.599, 5.974, 11.7], [3.949, 4.829, 6.1], [0.362, 1.265, 5.75], [1.901, 1.433, 6.238], [4.692, 8.739, 5.616], [7.762, 7.103, 14.029], [2.369, 4.428, 6.23], [10.086, 1.267, 12.293], [0.579, 6.617, 7.674], [1.437, 2.881, 15.709], [5.204, 5.262, 11.776], [9.398, 4.539, 7.451], [5.057, 4.369, 8.3], [8.849, 8.543, 6.296], [2.846, 0.21, 5.724], [0.482, 9.316, 12.249], [0.757, 1.27, 8.987], [10.086, 7.746, 5.574], [2.122, 8.178, 6.095], [0.573, 5.731, 12.545], [6.282, 5.274, 12.983], [7.41, 8.107, 5.663], [7.438, 3.297, 8.676], [5.194, 2.508, 9.874], [5.612, 6.641, 6.909], [4.81, 7.965, 9.782], [2.427, 8.302, 10.853], [5.364, 5.053, 6.87], [3.623, 2.967, 14.162], [3.333, 2.905, 12.553], [6.166, 9.104, 7.734], [8.04, 3.655, 7.199], [3.938, 1.533, 11.859], [10.496, 5.268, 9.797], [8.94, 8.545, 9.423], [9.86, 1.13, 8.183], [10.313, 10.414, 13.246], [6.594, 1.19, 11.6], [0.739, 2.454, 10.048], [2.357, 2.89, 5.676], [7.846, 9.194, 10.248], [7.829, 5.755, 13.119], [6.804, 4.389, 6.388], [0.345, 2.525, 11.623], [1.598, 4.3, 7.685], [4.56, 9.199, 12.199], [5.981, 8.136, 6.426], [8.858, 10.16, 13.839], [1.528, 5.65, 5.475], [5.234, 1.212, 10.805], [9.491, 1.085, 6.596], [6.039, 3.748, 9.387], [8.904, 10.156, 6.144], [3.611, 9.394, 7.922], [0.962, 7.053, 6.156], [1.72, 2.874, 12.419], [10.393, 8.143, 9.975], [9.751, 3.683, 11.709], [1.057, 10.432, 9.887], [6.156, 4.904, 10.512], [10.066, 5.266, 11.395], [4.013, 8.057, 11.196], [8.875, 8.168, 7.87], [4.966, 9.235, 8.813], [0.256, 5.11, 8.189], [4.346, 6.616, 11.837], [2.899, 3.597, 15.55], [3.306, 9.262, 6.322], [1.006, 9.056, 10.749], [4.977, 0.024, 9.766], [8.444, 2.309, 6.376], [2.58, 6.57, 24.463], [4.976, 6.546, 15.539], [2.576, 1.321, 24.466], [2.967, 8.059, 19.972], [6.078, 9.01, 24.522], [6.102, 7.794, 19.678], [4.325, 1.36, 22.512], [6.508, 2.905, 17.457], [9.579, 5.199, 22.991], [4.328, 2.614, 24.096], [0.829, 7.862, 24.093], [0.738, 1.029, 20.139], [7.827, 7.863, 24.093], [4.356, 5.474, 18.756], [5.858, 4.058, 19.069], [9.134, 1.924, 19.131], [7.827, 1.363, 22.511], [0.828, 2.612, 24.094], [6.061, 9.217, 18.169], [2.579, 9.011, 24.525], [4.137, 8.354, 17.508], [0.83, 4.084, 22.705], [0.824, 1.362, 22.51], [2.578, 3.762, 24.523], [9.577, 6.567, 24.464], [7.825, 6.613, 22.509], [6.585, 2.782, 14.846], [8.313, 1.3, 17.4], [6.076, 6.57, 24.463], [9.578, 3.758, 24.517], [9.18, 7.613, 19.152], [2.58, 10.449, 22.996], [1.27, 0.794, 16.282], [6.078, 1.321, 24.466], [6.078, 5.199, 22.992], [0.789, 9.422, 19.431], [4.536, 0.095, 18.741], [4.425, 6.752, 20.314], [4.514, 1.244, 20.417], [7.828, 9.336, 22.706], [6.078, 10.45, 22.996], [9.579, 9.007, 24.517], [6.079, 3.761, 24.52], [7.832, 1.045, 20.428], [4.326, 6.611, 22.506], [6.05, 5.342, 20.834], [7.443, 5.187, 18.62], [2.643, 0.364, 20.758], [1.021, 7.162, 15.388], [4.328, 4.084, 22.706], [4.328, 7.861, 24.093], [9.582, 0.171, 20.972], [7.614, 10.332, 18.837], [7.828, 2.614, 24.094], [2.728, 9.565, 18.565], [5.226, 1.73, 15.973], [4.328, 9.334, 22.707], [2.666, 5.391, 20.762], [3.044, 7.324, 16.079], [7.866, 6.373, 20.158], [9.58, 10.449, 22.994], [0.832, 9.335, 22.707], [2.578, 5.199, 22.993], [7.828, 4.085, 22.704], [6.32, 2.467, 20.218], [3.585, 8.479, 14.603], [1.198, 2.958, 20.19], [9.508, 5.565, 20.863], [8.959, 2.968, 16.28], [9.578, 1.317, 24.466], [0.827, 6.61, 22.509], [3.381, 0.681, 15.781], [3.964, 3.026, 19.582], [7.025, 8.161, 16.721], [6.052, 0.04, 20.95], [1.759, 9.189, 16.799], [7.586, 4.358, 16.031], [0.959, 0.223, 14.341], [0.397, 5.154, 14.652], [7.43, 1.219, 13.451], [3.501, 10.316, 13.732], [9.471, 5.843, 16.314], [1.735, 0.968, 18.286], [2.582, 5.192, 15.46], [8.618, 4.652, 14.047], [6.134, 8.05, 14.903], [4.052, 4.145, 11.882], [5.428, 0.443, 14.219], [2.363, 4.191, 19.125], [9.852, 0.395, 16.676], [0.585, 7.474, 20.115], [1.111, 6.853, 18.128], [3.959, 3.227, 16.698], [10.14, 7.713, 16.852], [6.507, 0.379, 16.69]]}, "structure_after_r2SCAN": {"cell_angstrom": [10.5, 10.5, 30.0], "elements": "O O O O Si O O Si O O O Si O O Si O O Si O O O O O O O O O O Si O Si O Si O O Si O Si O O O O Si O Si O O Si O O Si Si Si O O Si O O O O O Si Si O Si Si O Si Si Si O O O O O O O O O O Hf Hf Hf Hf Hf O Hf O O Hf Hf O O O O O O O O Hf O O O Hf Hf O Hf O O Hf Hf O Hf O O Hf O O O O O O Hf O O Hf Hf Hf O O Hf Hf Hf O Hf O O O O O O O O O O O O O Po O Dy Dy Po O O O O Po O O Po O Po O O Po O", "tags": "01000010101100001000110010110110011101110110101010101000111111100011011021212121222121112212122222112212122111122221211112211211211122221111122111111111111111111111111", "positions_angstrom": [[1.927, 1.31, 7.871], [8.705, 5.854, 11.773], [3.949, 4.829, 6.1], [0.362, 1.265, 5.75], [1.901, 1.433, 6.238], [4.692, 8.739, 5.616], [8.057, 6.875, 14.224], [2.369, 4.428, 6.23], [10.314, 1.186, 12.4], [0.579, 6.617, 7.674], [1.732, 2.379, 16.04], [5.284, 5.163, 11.837], [9.398, 4.539, 7.451], [5.057, 4.369, 8.3], [8.849, 8.543, 6.296], [2.846, 0.21, 5.724], [0.67, 9.242, 12.216], [0.757, 1.27, 8.987], [10.086, 7.746, 5.574], [2.122, 8.178, 6.095], [0.704, 5.638, 12.523], [6.377, 5.375, 13.011], [7.41, 8.107, 5.663], [7.438, 3.297, 8.676], [5.151, 2.468, 9.845], [5.612, 6.641, 6.909], [4.836, 7.897, 9.696], [2.442, 8.179, 10.685], [5.364, 5.053, 6.87], [3.702, 2.493, 14.26], [3.459, 2.7, 12.671], [6.166, 9.104, 7.734], [8.04, 3.655, 7.199], [3.964, 1.37, 11.859], [10.52, 5.213, 9.799], [8.907, 8.467, 9.441], [9.86, 1.13, 8.183], [10.536, 10.282, 13.289], [6.642, 1.223, 11.576], [0.867, 2.39, 10.11], [2.357, 2.89, 5.676], [7.769, 8.998, 10.289], [7.977, 5.599, 13.206], [6.804, 4.389, 6.388], [0.496, 2.456, 11.687], [1.598, 4.3, 7.685], [4.558, 8.957, 12.141], [5.981, 8.136, 6.426], [9.072, 10.012, 13.847], [1.528, 5.65, 5.475], [5.27, 1.188, 10.8], [9.491, 1.085, 6.596], [6.026, 3.703, 9.378], [8.904, 10.156, 6.144], [3.611, 9.394, 7.922], [0.962, 7.053, 6.156], [1.843, 2.877, 12.516], [10.363, 8.094, 9.993], [9.878, 3.589, 11.743], [1.032, 10.374, 9.824], [6.205, 4.776, 10.566], [10.159, 5.178, 11.408], [4.006, 7.879, 11.086], [8.875, 8.168, 7.87], [4.966, 9.235, 8.813], [0.256, 5.11, 8.189], [4.271, 6.395, 11.67], [3.12, 3.153, 15.692], [3.306, 9.262, 6.322], [1.048, 8.989, 10.672], [5.015, -0.026, 9.804], [8.444, 2.309, 6.376], [2.913, 5.958, 24.5], [5.237, 6.206, 15.525], [2.909, 0.709, 24.503], [3.297, 7.462, 20.027], [6.411, 8.398, 24.559], [6.413, 7.212, 19.769], [4.658, 0.749, 22.549], [6.805, 2.317, 17.502], [9.912, 4.587, 23.029], [4.661, 2.002, 24.133], [1.162, 7.251, 24.13], [1.083, 0.447, 20.231], [8.16, 7.251, 24.13], [4.689, 4.898, 18.81], [6.167, 3.475, 19.103], [9.378, 1.412, 19.121], [8.16, 0.751, 22.548], [1.161, 2.001, 24.131], [6.359, 8.659, 18.346], [2.912, 8.399, 24.562], [4.453, 7.853, 17.536], [1.163, 3.472, 22.742], [1.157, 0.75, 22.547], [2.912, 3.15, 24.56], [9.91, 5.955, 24.501], [8.158, 6.001, 22.546], [6.745, 2.435, 14.882], [8.599, 0.75, 17.387], [6.409, 5.958, 24.5], [9.911, 3.147, 24.554], [9.502, 7.047, 19.266], [2.914, 9.837, 23.034], [1.571, 0.313, 16.4], [6.411, 0.709, 24.503], [6.411, 4.588, 23.03], [1.119, 8.822, 19.511], [4.851, -0.438, 18.794], [4.744, 6.136, 20.374], [4.855, 0.684, 20.48], [8.161, 8.724, 22.743], [6.411, 9.838, 23.033], [9.912, 8.395, 24.554], [6.412, 3.149, 24.557], [8.164, 0.502, 20.446], [4.659, 5.999, 22.544], [6.383, 4.735, 20.871], [7.775, 4.596, 18.646], [2.983, -0.232, 20.807], [1.267, 6.78, 15.39], [4.661, 3.472, 22.743], [4.661, 7.25, 24.131], [9.895, -0.396, 20.994], [7.921, 9.816, 18.829], [8.162, 2.002, 24.131], [3.048, 9.008, 18.656], [5.501, 1.257, 16.05], [4.661, 8.722, 22.744], [2.964, 4.804, 20.785], [3.323, 6.942, 16.056], [8.209, 5.754, 20.209], [9.913, 9.837, 23.031], [1.165, 8.724, 22.744], [2.912, 4.587, 23.03], [8.161, 3.474, 22.742], [6.616, 1.904, 20.294], [3.815, 8.171, 14.616], [1.492, 2.39, 20.214], [9.86, 4.965, 20.891], [9.197, 2.4, 16.156], [9.911, 0.705, 24.503], [1.16, 5.998, 22.546], [3.664, 0.223, 15.874], [4.263, 2.444, 19.618], [7.32, 7.611, 16.894], [6.393, -0.555, 20.962], [2.078, 8.66, 16.875], [7.889, 3.866, 16.069], [1.22, -0.022, 14.379], [0.645, 4.867, 14.558], [7.559, 0.99, 13.406], [3.714, 10.003, 13.774], [9.792, 5.331, 16.334], [2.068, 0.408, 18.381], [2.777, 4.735, 15.499], [8.704, 4.381, 14.044], [6.426, 7.75, 15.106], [4.286, 3.952, 12.187], [5.649, 0.116, 14.184], [2.669, 3.596, 19.175], [10.167, -0.188, 16.758], [0.923, 6.866, 20.183], [1.411, 6.256, 18.182], [4.281, 2.824, 16.756], [10.467, 7.168, 16.963], [6.79, -0.172, 16.63]]}, "notes_on_the_results": {"known_limit": "Where our DFT code holds a lanthanide's 4f shell in the core, it uses pslibrary's PAW files with an added f projector. That projector was set by agreement with VASP, so a repeat in VASP isn't wholly independent. "}, "run_times": ["melt and quench of 2 cells with the learned potential PET-MAD, 64 runs (167 atoms): 2,096 to 4,806 s each on 4 vCPUs (AMD EPYC, Intel Xeon).", "r²SCAN relaxation in our DFT code, 128 runs (167 atoms): 538 to 2,374 s each on 16 vCPUs (AMD EPYC, Intel Xeon).", "HSE06 single point in our DFT code, 4 runs (167 atoms): 766 to 1,958 s each on 16 vCPUs (AMD EPYC, Intel Xeon)."]}